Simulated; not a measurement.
{"formula": "SrIn2O4", "space_group": "Pnma", "property": "core-level shift in X-ray photoemission", "of": {"line": "In 3d", "reference": "indium, in space group 139"}, "method": {"name": "r²SCAN without spin–orbit coupling, with a core electron taken out of one atom in a supercell of 84 atoms, and the valence electrons relaxed (ΔSCF). Our own script subtracts the reference crystal's result", "program": "VASP 6.6.1, with our DFT code and pydefect 0.10.1 for a charged supercell's images", "known_error": "In our tests on 16 lines of oxides with a gap, 11 shifts were 0.4 to 1.5 eV above the measured ones, by 1.1 on average, and the others, which were Ti's and those of the narrow-gap Bi₂O₂Se, were up to 0.8 below them."}, "notes": ["The hole leaves the supercell charged. The screening part includes a correction of +0.47 eV for its periodic images, with the electrons' permittivity of 4.1 to 4.3 that our DFT code gives in r²SCAN.", "Counted from the valence band's top, as the known error's measurements of such crystals are too, a shift tells as much of that top as of the atom's charge. Counted from the Fermi level, as most spectra are, the line would lie higher by up to that top's real distance from the conduction band. The top is r²SCAN's, whose error differs between kinds of state, so a small shift between two crystals with unlike tops may be the functional's.", "The sites of In are numbered as the structure lists them, and a value without a site is the mean over its atoms.", "A positive shift is a higher binding energy than the reference's. The initial-state part is from the level's depth in the ground state, and the screening part is positive where the hole is screened less well than in the reference. Satellites, vibrations and surfaces are left out.", "The level's depth is from the crystal's own cell, and the screening part from two runs of the supercell with the same settings, with the hole and without. There the hole's atom is a species of its own, and the others may have softer PAW files.", "The reference was calculated at its measured structure.", "The remaining notes are on the crystal's structure and ground state.", "The gap in r²SCAN is typically 20 to 30% too narrow, by our tests."], "structure": {"cell": {"a": 9.85, "b": 3.276, "c": 11.531}, "sites": [["Sr", "4c", 0.2442, 0.25, 0.1526], ["In", "4c", 0.0695, 0.25, 0.3887], ["In", "4c", 0.0812, 0.25, 0.8939], ["O", "4c", 0.0805, 0.25, 0.5745], ["O", "4c", 0.2933, 0.25, 0.8334], ["O", "4c", 0.3792, 0.25, 0.5211], ["O", "4c", 0.4774, 0.25, 0.2828]], "relaxed_in": "r²SCAN", "starting_structure": "a measured one from the Crystallography Open Database"}, "values": {"binding_energy_from_the_valence_band_top_eV": 442.36, "binding_energy_shift_eV": -1.54, "initial_state_part_eV": -3.22, "screening_part_eV": 1.68, "binding_energy_from_the_valence_band_top_by_site_eV": {"In1": 442.47, "In2": 442.25}, "binding_energy_shift_by_site_eV": {"In1": -1.43, "In2": -1.65}, "initial_state_part_by_site_eV": {"In1": -3.1, "In2": -3.34}, "screening_part_by_site_eV": {"In1": 1.67, "In2": 1.69}, "counted_from": "the valence band's top", "reference_counted_from": "the Fermi level"}, "ground_state": {"method": "r²SCAN", "program": "our DFT code", "energy_above_hull_meV_per_atom": 0, "magnetic_order": "none"}, "run_times": {"this_property": ["Our DFT code, r²SCAN DFPT permittivity and Born charges with their ground state (28 atoms, 60 k-points, 160-point k-mesh for the field's response in a reduced basis): 5.1 min on 16 vCPUs (Intel Xeon).", "pydefect, image-charge correction: 2 s on 4 vCPUs (Intel Xeon).", "Its runs, timed or not, include those on its reference."]}}